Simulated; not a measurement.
{"formula": "Y2Pt3ZnGe4", "space_group": "P-4m2", "property": "electric field gradients and quadrupole couplings", "method": {"name": "r²SCAN", "program": "dft", "known_error": "These runs use's own PAW data, which differ from the ground state's."}, "notes": ["The gradients are for atoms at rest. Vzz is the tensor's principal value of largest size. A coupling is the size of eQVzz/h, for the isotope's tabulated quadrupole moment Q (Stone, IAEA, INDC(NDS)-0833, 2021). A site's number counts its element's sites in the structure's order.", "Spin–orbit coupling is left out, which can move the gradients at and beside Pt. In our tests it moved some heavy elements' by next to nothing, and Bi's in Bi₂Se₃ by over half."], "caution": "Some of these results are doubtful; see the notes after them.", "structure": {"cell": {"a": 4.136, "c": 10.714}, "sites": [["Y", "2g", 0, 0.5, 0.2412], ["Pt", "1a", 0, 0, 0], ["Pt", "2g", 0, 0.5, 0.6339], ["Zn", "1b", 0.5, 0.5, 0], ["Ge", "1c", 0.5, 0.5, 0.5], ["Ge", "1d", 0, 0, 0.5], ["Ge", "2g", 0, 0.5, 0.8608]], "relaxed_in": "r²SCAN", "starting_structure": "a calculated one from the Alexandria database"}, "values": {"sites": {"Y": {"Vzz_1e21_V_per_m2": 4.28, "asymmetry": 0.07}, "Pt1": {"Vzz_1e21_V_per_m2": -12.5, "asymmetry": 0.0, "Vzz_axis": "along c"}, "Pt2": {"Vzz_1e21_V_per_m2": -9.18, "asymmetry": 0.04, "Vzz_axis": "along c (towards a neighbouring Ge)"}, "Zn": {"Vzz_1e21_V_per_m2": -2.11, "asymmetry": 0.0, "isotope": "67Zn", "quadrupole_coupling_size_MHz": 6.23, "highest_NQR_line_MHz": 1.87}, "Ge1": {"Vzz_1e21_V_per_m2": -5.97, "asymmetry": 0.0, "isotope": "73Ge", "quadrupole_coupling_size_MHz": 28.3, "highest_NQR_line_MHz": 4.72}, "Ge2": {"Vzz_1e21_V_per_m2": -5.54, "asymmetry": 0.0, "isotope": "73Ge", "quadrupole_coupling_size_MHz": 26.3, "highest_NQR_line_MHz": 4.38}, "Ge3": {"Vzz_1e21_V_per_m2": 1.1, "asymmetry": 0.05, "isotope": "73Ge", "quadrupole_coupling_size_MHz": 5.2, "highest_NQR_line_MHz": 0.866}}}, "ground_state": {"method": "r²SCAN", "program": "dft", "energy_above_hull_meV_per_atom": 18, "magnetic_order": "none"}, "notes_on_the_results": {"notes": ["By Löwdin's projections in the DFT code, Pt1's d orbitals hold 9.08 electrons, and dxy + dx²−y² − (dxz + dyz)/2 − dz² is +0.08, with z along the axis of Vzz; Pt2's d orbitals hold 8.97 electrons, and dxy + dx²−y² − (dxz + dyz)/2 − dz² is 0.00, with z along the axis of Vzz. These counts move charge from anions to cations, so they compare only between sites with like neighbours, and to about 0.03 electron. A positive imbalance makes Vzz more positive, but uneven p orbitals, which aren't counted, often outweigh it.", "The gradient at Pt1 and Pt2 is what is left of large parts that cancel.", "At Y, Zn, Ge1, Ge2 and Ge3, a coarser mesh of k-points may change the gradient by up to a quarter, or by 0.04 × 10²¹ V/m² where it is small.", "We haven't compared a gradient at Pt1 and Pt2 with measurement, so the known error doesn't cover it."]}, "run_times": {"this_property": ["r²SCAN single point with electric field gradients (10 atoms, 2,250 k-points): 84 s on 4 vCPUs (Intel Xeon).", "r²SCAN single point with electric field gradients on a coarser k-mesh as a check (10 atoms, 968 k-points): 79 s on 4 vCPUs (Intel Xeon).", "r²SCAN single point (10 atoms, 486 k-points): 59 s on 4 vCPUs (Intel Xeon).", "Together these used 15 vCPU-minutes."]}}